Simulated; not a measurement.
{"formula": "Y2Cu(SO4)2(TeO3)2", "space_group": "P-1", "property": "infrared spectrum", "method": {"name": "r²SCAN, from the harmonic vibrations at Γ and the Born charges, with those charges from Berry phases, and with the electronic permittivity in HSE06", "program": "dft", "known_error": "In our tests of r²SCAN on 200 measured infrared and Raman lines of 41 crystals, half of the frequencies were within 1.6% and nine in ten within 7%, soft ones worst, but no intensity was compared with a measurement; none of those tests was on a magnet."}, "notes": ["In our tests HSE06's electronic permittivity was 5% below the measured one in MnO, and 7 to 25% below PBEsol+U's in four oxides.", "By symmetry, the optical modes are 30Ag, seen in Raman spectra alone; and 30Au, seen in infrared spectra alone.", "The lines are at their harmonic, transverse frequencies. Stability away from Γ wasn't calculated. Intensities are areas, averaged over directions and for a mole of the formula as it's written. A relative one has the largest as 100, and is null where symmetry forbids the line. Only the main shares of the kinetic energy are given. A line with no motion named may still stretch bonds.", "The values leave out spin–orbit coupling.", "The remaining notes are on the crystal's structure and ground state.", "r²SCAN can choose the wrong magnetic order, or give one to a crystal that really has none."], "caution": "Some of these results are doubtful; see the notes after them.", "structure": {"cell": {"a": 5.162, "b": 7.847, "c": 8.132, "alpha": 62.34, "beta": 74.11, "gamma": 85.26}, "sites": [["Y", "2i", 0.0673, 0.2505, 0.5206], ["Cu", "1a", 0, 0, 0], ["Te", "2i", 0.4925, 0.7279, 0.1528], ["S", "2i", 0.2568, 0.7461, 0.7507], ["O", "2i", 0.1477, 0.5842, 0.7391], ["O", "2i", 0.1415, 0.7436, 0.937], ["O", "2i", 0.1773, 0.9212, 0.5935], ["O", "2i", 0.2528, 0.928, 0.1562], ["O", "2i", 0.2542, 0.56, 0.3885], ["O", "2i", 0.2705, 0.1864, 0.7568], ["O", "2i", 0.4473, 0.2606, 0.2861]], "relaxed_in": "r²SCAN", "starting_structure": "a measured one from the Crystallography Open Database"}, "values": {"infrared_active_lines": 30, "strongest_line_cm-1": 1188, "its_intensity_km_per_mol": 2336, "total_intensity_km_per_mol": 14964, "highest_polar_longitudinal_frequency_cm-1": 1252, "lines": [{"frequency_cm-1": 79, "symmetry": "Ag", "relative_intensity": null, "raman_active": true, "kinetic_energy": "O 65%, Te 15%"}, {"frequency_cm-1": 96, "symmetry": "Au", "relative_intensity": 1, "raman_active": false, "kinetic_energy": "O 50%, S 17%"}, {"frequency_cm-1": 102, "symmetry": "Ag", "relative_intensity": null, "raman_active": true, "kinetic_energy": "Te 51%, Y 24%, O 19%"}, {"frequency_cm-1": 103, "symmetry": "Au", "relative_intensity": 3, "raman_active": false, "kinetic_energy": "Te 35%, O 27%, Y 15%"}, {"frequency_cm-1": 110, "symmetry": "Ag", "relative_intensity": null, "raman_active": true, "kinetic_energy": "Te 68%, O 18%"}, {"frequency_cm-1": 124, "symmetry": "Ag", "relative_intensity": null, "raman_active": true, "kinetic_energy": "O 56%, Y 21%, Te 18%"}, {"frequency_cm-1": 131, "symmetry": "Au", "relative_intensity": 3, "raman_active": false, "kinetic_energy": "O 38%, Cu 34%"}, {"frequency_cm-1": 135, "symmetry": "Ag", "relative_intensity": null, "raman_active": true, "kinetic_energy": "O 72%, Te 16%"}, {"frequency_cm-1": 142, "symmetry": "Ag", "relative_intensity": null, "raman_active": true, "kinetic_energy": "O 56%, S 23%", "motion": "shifts SO₄ groups"}, {"frequency_cm-1": 148, "symmetry": "Au", "relative_intensity": 4, "raman_active": false, "kinetic_energy": "O 37%, Y 29%, Cu 17%"}, {"frequency_cm-1": 160, "symmetry": "Ag", "relative_intensity": null, "raman_active": true, "kinetic_energy": "O 40%, Te 35%, Y 23%"}, {"frequency_cm-1": 165, "symmetry": "Au", "relative_intensity": 9, "raman_active": false, "kinetic_energy": "O 54%, Cu 20%, Y 15%"}, {"frequency_cm-1": 172, "symmetry": "Au", "relative_intensity": 12, "raman_active": false, "kinetic_energy": "O 32%, Cu 25%, Te 20%"}, {"frequency_cm-1": 181, "symmetry": "Au", "relative_intensity": 6, "raman_active": false, "kinetic_energy": "O 73%", "motion": "turns SO₄ groups"}, {"frequency_cm-1": 184, "symmetry": "Ag", "relative_intensity": null, "raman_active": true, "kinetic_energy": "O 67%, Y 22%"}, {"frequency_cm-1": 189, "symmetry": "Au", "relative_intensity": 5, "raman_active": false, "kinetic_energy": "O 67%, Cu 16%"}, {"frequency_cm-1": 189, "symmetry": "Ag", "relative_intensity": null, "raman_active": true, "kinetic_energy": "Y 47%, O 43%"}, {"frequency_cm-1": 191, "symmetry": "Ag", "relative_intensity": null, "raman_active": true, "kinetic_energy": "O 48%, Y 28%"}, {"frequency_cm-1": 195, "symmetry": "Au", "relative_intensity": 8, "raman_active": false, "kinetic_energy": "O 43%, Te 18%"}, {"frequency_cm-1": 204, "symmetry": "Ag", "relative_intensity": null, "raman_active": true, "kinetic_energy": "O 57%, Y 17%"}, {"frequency_cm-1": 210, "symmetry": "Au", "relative_intensity": 8, "raman_active": false, "kinetic_energy": "O 60%, Te 24%"}, {"frequency_cm-1": 224, "symmetry": "Au", "relative_intensity": 12, "raman_active": false, "kinetic_energy": "O 60%, Y 22%"}, {"frequency_cm-1": 224, "symmetry": "Ag", "relative_intensity": null, "raman_active": true, "kinetic_energy": "O 78%, Y 21%"}, {"frequency_cm-1": 236, "symmetry": "Ag", "relative_intensity": null, "raman_active": true, "kinetic_energy": "O 56%, Y 33%"}, {"frequency_cm-1": 238, "symmetry": "Au", "relative_intensity": 23, "raman_active": false, "kinetic_energy": "O 48%, Y 41%"}, {"frequency_cm-1": 258, "symmetry": "Au", "relative_intensity": 15, "raman_active": false, "kinetic_energy": "O 71%, Y 19%"}, {"frequency_cm-1": 274, "symmetry": "Ag", "relative_intensity": null, "raman_active": true, "kinetic_energy": "O 72%, Y 16%"}, {"frequency_cm-1": 287, "symmetry": "Au", "relative_intensity": 13, "raman_active": false, "kinetic_energy": "O 55%, Cu 30%"}, {"frequency_cm-1": 315, "symmetry": "Au", "relative_intensity": 20, "raman_active": false, "kinetic_energy": "O 67%, Cu 21%"}, {"frequency_cm-1": 325, "symmetry": "Ag", "relative_intensity": null, "raman_active": true, "kinetic_energy": "O 93%"}, {"frequency_cm-1": 371, "symmetry": "Ag", "relative_intensity": null, "raman_active": true, "kinetic_energy": "O 91%"}, {"frequency_cm-1": 396, "symmetry": "Au", "relative_intensity": 8, "raman_active": false, "kinetic_energy": "O 91%", "motion": "stretches Cu–O"}, {"frequency_cm-1": 398, "symmetry": "Au", "relative_intensity": 1, "raman_active": false, "kinetic_energy": "O 98%", "motion": "bends SO₄ groups"}, {"frequency_cm-1": 428, "symmetry": "Ag", "relative_intensity": null, "raman_active": true, "kinetic_energy": "O 99%", "motion": "bends SO₄ groups"}, {"frequency_cm-1": 431, "symmetry": "Ag", "relative_intensity": null, "raman_active": true, "kinetic_energy": "O 97%"}, {"frequency_cm-1": 438, "symmetry": "Au", "relative_intensity": 22, "raman_active": false, "kinetic_energy": "O 91%"}, {"frequency_cm-1": 458, "symmetry": "Ag", "relative_intensity": null, "raman_active": true, "kinetic_energy": "O 93%"}, {"frequency_cm-1": 491, "symmetry": "Au", "relative_intensity": 7, "raman_active": false, "kinetic_energy": "O 96%", "motion": "bends SO₄ groups"}, {"frequency_cm-1": 494, "symmetry": "Ag", "relative_intensity": null, "raman_active": true, "kinetic_energy": "O 99%", "motion": "bends SO₄ groups"}, {"frequency_cm-1": 495, "symmetry": "Au", "relative_intensity": 21, "raman_active": false, "kinetic_energy": "O 81%"}, {"frequency_cm-1": 577, "symmetry": "Au", "relative_intensity": 6, "raman_active": false, "kinetic_energy": "O 76%, S 24%", "motion": "bends SO₄ groups"}, {"frequency_cm-1": 592, "symmetry": "Ag", "relative_intensity": null, "raman_active": true, "kinetic_energy": "O 77%, S 23%", "motion": "bends SO₄ groups"}, {"frequency_cm-1": 597, "symmetry": "Ag", "relative_intensity": null, "raman_active": true, "kinetic_energy": "O 79%, S 21%", "motion": "bends SO₄ groups"}, {"frequency_cm-1": 598, "symmetry": "Au", "relative_intensity": 22, "raman_active": false, "kinetic_energy": "O 79%, S 19%", "motion": "bends SO₄ groups"}, {"frequency_cm-1": 610, "symmetry": "Au", "relative_intensity": 61, "raman_active": false, "kinetic_energy": "O 90%", "motion": "stretches Te–O"}, {"frequency_cm-1": 622, "symmetry": "Ag", "relative_intensity": null, "raman_active": true, "kinetic_energy": "O 93%", "motion": "stretches Te–O"}, {"frequency_cm-1": 658, "symmetry": "Au", "relative_intensity": 33, "raman_active": false, "kinetic_energy": "O 77%, S 21%", "motion": "bends SO₄ groups"}, {"frequency_cm-1": 659, "symmetry": "Ag", "relative_intensity": null, "raman_active": true, "kinetic_energy": "O 76%, S 24%", "motion": "bends SO₄ groups"}, {"frequency_cm-1": 685, "symmetry": "Au", "relative_intensity": 45, "raman_active": false, "kinetic_energy": "O 89%", "motion": "stretches Te–O"}, {"frequency_cm-1": 698, "symmetry": "Ag", "relative_intensity": null, "raman_active": true, "kinetic_energy": "O 92%", "motion": "stretches Te–O"}, {"frequency_cm-1": 747, "symmetry": "Au", "relative_intensity": 21, "raman_active": false, "kinetic_energy": "O 94%", "motion": "stretches Te–O"}, {"frequency_cm-1": 763, "symmetry": "Ag", "relative_intensity": null, "raman_active": true, "kinetic_energy": "O 94%", "motion": "stretches Te–O"}, {"frequency_cm-1": 990, "symmetry": "Au", "relative_intensity": 17, "raman_active": false, "kinetic_energy": "O 93%", "motion": "stretches S–O"}, {"frequency_cm-1": 1006, "symmetry": "Ag", "relative_intensity": null, "raman_active": true, "kinetic_energy": "O 98%", "motion": "stretches S–O symmetrically"}, {"frequency_cm-1": 1050, "symmetry": "Au", "relative_intensity": 56, "raman_active": false, "kinetic_energy": "O 64%, S 36%", "motion": "stretches S–O antisymmetrically"}, {"frequency_cm-1": 1079, "symmetry": "Ag", "relative_intensity": null, "raman_active": true, "kinetic_energy": "O 59%, S 41%", "motion": "stretches S–O antisymmetrically"}, {"frequency_cm-1": 1114, "symmetry": "Ag", "relative_intensity": null, "raman_active": true, "kinetic_energy": "O 57%, S 43%", "motion": "stretches S–O antisymmetrically"}, {"frequency_cm-1": 1121, "symmetry": "Au", "relative_intensity": 80, "raman_active": false, "kinetic_energy": "O 57%, S 42%", "motion": "stretches S–O antisymmetrically"}, {"frequency_cm-1": 1179, "symmetry": "Ag", "relative_intensity": null, "raman_active": true, "kinetic_energy": "O 56%, S 44%", "motion": "stretches S–O antisymmetrically"}, {"frequency_cm-1": 1188, "symmetry": "Au", "relative_intensity": 100, "raman_active": false, "kinetic_energy": "O 55%, S 44%", "motion": "stretches S–O antisymmetrically"}]}, "ground_state": {"method": "r²SCAN", "program": "dft", "energy_above_hull_meV_per_atom": 0, "magnetic_order": "antiferromagnetic"}, "notes_on_the_results": {"notes": ["The second strongest line, at 1121 cm⁻¹, is 80% as strong as the strongest, so a small error could make them change places.", "The Born charges, as means over directions and each element's atoms, are 4.13 for Y, 1.98 for Cu, 3.76 for Te, 3.80 for S and −1.81 for O.", "The remaining notes are on the crystal's structure and ground state.", "Without a U, the gap in r²SCAN of a compound with moments on an open d shell can be several times too narrow."]}, "run_times": {"this_property": ["r²SCAN finite-difference Γ-point phonons with their ground state (42 atoms, 32 k-points, spin-polarised): 3.0 h on 16 vCPUs (AMD EPYC).", "r²SCAN single point with Berry-phase polarisation, 64 runs (42 atoms, 48 k-points, spin-polarised): 3.7 to 8.5 min each on 16 vCPUs, summing to 6.0 h.", "HSE06 single point (42 atoms, 12 k-points, spin-polarised): 61 s on 16 vCPUs (AMD EPYC).", "HSE06 DFPT permittivity and Born charges with their ground state (42 atoms, 12 k-points, spin-polarised): 36 min on 32 vCPUs (AMD EPYC).", "Together these used 165 vCPU-hours."]}}